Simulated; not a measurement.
{"formula": "Sr5Ag2Ga2", "space_group": "Cmce", "property": "Bader charges", "method": {"name": "r²SCAN, with Bader's analysis of the density", "program": "our DFT code", "known_error": "In our tests on over 100 crystals, our DFT code's and VASP's mean charges of an element differed by 0.01 e in the median, and by about 0.3 e at most, in perchlorates, where our DFT code's match a calculation with all the electrons."}, "notes": ["Sites are numbered by element in the order of the structure's list, and are given only where an element's atoms differ by 0.05 e or more.", "A Bader charge is not an oxidation state: in a salt it's usually smaller, and in an alloy it also counts how the atoms share the space.", "Our own script averages the atoms' charges, and gives any maximum of the density on a bond between two like atoms of a non-metal or metalloid to those atoms.", "Electrons between the atoms, as in an electride, count as an atom's unless the density has a maximum there."], "values": {"mean_charges_e": {"Sr": 1.27, "Ag": -1.52, "Ga": -1.66}, "charges_of_unlike_sites_e": {"Sr1": 1.2, "Sr2": 1.29}, "mean_basin_volumes_Å3": {"Sr": 23.5, "Ag": 48.0, "Ga": 43.7}}, "structure": {"cell": {"a": 16.869, "b": 8.318, "c": 8.583}, "sites": [["Sr", "4a", 0, 0, 0], ["Sr", "16g", 0.138, 0.1733, 0.328], ["Ag", "8d", 0.2033, 0, 0], ["Ga", "8f", 0, 0.105, 0.6079]], "relaxed_in": "r²SCAN", "starting_structure": "a calculated one from the Alexandria database"}, "ground_state": {"method": "r²SCAN", "program": "our DFT code", "energy_above_hull_meV_per_atom": 65, "magnetic_order": "none"}, "run_times": {"this_property": ["Our DFT code, r²SCAN single point with Bader charges (18 atoms, 144 k-points): 21 s on 16 vCPUs (AMD EPYC)."]}}